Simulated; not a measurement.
{"material": "amorphous Hf₂Sc₂O₇ on monolayer WSe₂", "family": "amorphous insulators on monolayer channels", "design": {"channel": "WSe2", "host": "Hf", "guest": "Sc", "share": 0.5, "nitrogen": 0}, "what": "one cell of amorphous Hf₂Sc₂O₇", "formula": "Hf18Sc18O63", "method": "Quenched from the melt with the learned potential PET-MAD, which also gave the vibrations, and relaxed with its cell in r²SCAN (our DFT code). The gap with vibrations is from one snapshot, so its difference from the gap at rest is noisy. A gap is at Γ. It passes over one filled level for every 20 anions, and up to as many empty ones that are spread over fewer than ten atoms. The optical permittivity is from r²SCAN in VASP.", "check_against_measurements": {"summary": "This method failed its check, against 20 barriers for holes by photoemission on MoS₂ and WS₂ of one or more layers. A change of insulator was 1.31 eV off (root mean square), where 0.5 was allowed and predicting no change gives 1.28. The values were 1.0 eV off, and the worst, one each of TiO₂ and ZnO, 2.5 eV. Three changes of channel on silica were 0.95 eV off, against 0.57. Six conduction edges by internal photoemission were from 0.4 eV too low to 1.4 eV too high. These figures are from before hydrogen was tethered to the anions in the melt. The channel's gap, which the barrier for electrons subtracts, is unchecked, as are the density, the permittivity and the bonds.", "properties": {}}, "caveats": ["By our own rule, a cell is partly crystallised if its cations' strongest Bragg peak is over half a perfect crystal's. Glassy ones have 0.15 to 0.4 of it, and some lie between.", "The hybrid's gaps of these glasses can miss those of real films by about 2 eV either way. Silica's is 9.9 eV against a measured 8.9 (Afanas'ev and Stesmans, 2000)."], "quench_ps": 14.1, "partly_crystallised": false, "density_g_cm3": 6.116, "optical_permittivity_zz": 3.925, "gap_ev": {"r2scan": 4.497, "hse06": 5.71, "dielectric_dependent_pbe0": 6.527, "dielectric_dependent_pbe0_with_vibrations": 6.123}, "cations": {"Hf": {"anions_around": 6.056, "median_bond_angstrom": 2.082}, "Sc": {"anions_around": 6.167, "median_bond_angstrom": 2.149}}, "largest_force_left_ev_angstrom": 0.049, "structure_from_learned_potential": {"lattice_angstrom": [[11.111, 0.0, 0.0], [0.0, 11.111, 0.0], [0.0, 0.0, 11.111]], "sites_fractional": [["Sc", 0.3336, 0.8682, 0.8442], ["Sc", 0.8028, 0.3549, 0.242], ["O", 0.5758, 0.1702, 0.9291], ["Hf", 0.2987, 0.6026, 0.3733], ["Hf", 0.6634, 0.6643, 0.1255], ["O", 0.7196, 0.2381, 0.6878], ["Sc", 0.8695, 0.095, 0.3515], ["Hf", 0.0094, 0.8688, 0.1138], ["O", 0.7024, 0.8356, 0.0879], ["O", 0.0466, 0.131, 0.3555], ["Sc", 0.3062, 0.6758, 0.0524], ["O", 0.1448, 0.9131, 0.2323], ["O", 0.5114, 0.9791, 0.1339], ["Hf", 0.6822, 0.0123, 0.1454], ["O", 0.4294, 0.9263, 0.3788], ["O", 0.0619, 0.0551, 0.0437], ["O", 0.255, 0.7572, 0.4541], ["Sc", 0.1424, 0.0932, 0.2048], ["O", 0.3135, 0.0784, 0.179], ["O", 0.2034, 0.5335, 0.5474], ["Hf", 0.3505, 0.8863, 0.5451], ["Sc", 0.8523, 0.9629, 0.6103], ["O", 0.9047, 0.5144, 0.8027], ["O", 0.7192, 0.9829, 0.7505], ["O", 0.1621, 0.2817, 0.4737], ["O", 0.3624, 0.6813, 0.8688], ["O", 0.3447, 0.7042, 0.2295], ["O", 0.5742, 0.8108, 0.8622], ["Hf", 0.6025, 0.3172, 0.0308], ["O", 0.0431, 0.7066, 0.607], ["Sc", 0.1424, 0.3648, 0.6265], ["O", 0.1644, 0.9473, 0.8384], ["Hf", 0.6005, 0.8525, 0.6889], ["O", 0.7875, 0.2949, 0.9563], ["Hf", 0.2646, 0.6083, 0.7119], ["Sc", 0.555, 0.5662, 0.5649], ["Sc", 0.0754, 0.3259, 0.322], ["Sc", 0.0896, 0.118, 0.5355], ["O", 0.1188, 0.7143, 0.0979], ["Hf", 0.086, 0.836, 0.4844], ["O", 0.1799, 0.279, 0.1884], ["O", 0.6873, 0.207, 0.1555], ["Sc", 0.8239, 0.6212, 0.668], ["Sc", 0.0178, 0.5627, 0.4774], ["Hf", 0.5935, 0.8597, 0.3941], ["Sc", 0.0796, 0.4976, 0.9007], ["O", 0.9232, 0.9082, 0.4293], ["O", 0.6644, 0.7201, 0.306], ["O", 0.8939, 0.7223, 0.183], ["O", 0.5053, 0.7696, 0.5406], ["O", 0.035, 0.7026, 0.3593], ["O", 0.7776, 0.2654, 0.3934], ["O", 0.0286, 0.9407, 0.637], ["O", 0.9331, 0.2473, 0.1979], ["O", 0.9543, 0.504, 0.0478], ["O", 0.5074, 0.6356, 0.0494], ["Sc", 0.3394, 0.9016, 0.2066], ["Hf", 0.0438, 0.8144, 0.7778], ["O", 0.7073, 0.4725, 0.1282], ["O", 0.2237, 0.5025, 0.0273], ["Sc", 0.7686, 0.8487, 0.9134], ["O", 0.0907, 0.3032, 0.9412], ["O", 0.8484, 0.6393, 0.4923], ["O", 0.6487, 0.6667, 0.7023], ["O", 0.9372, 0.4659, 0.3142], ["O", 0.2801, 0.163, 0.9368], ["O", 0.4422, 0.5536, 0.7044], ["O", 0.4296, 0.2965, 0.0744], ["O", 0.615, 0.4535, 0.9018], ["O", 0.7079, 0.4679, 0.5809], ["O", 0.9689, 0.4087, 0.5757], ["O", 0.1333, 0.1937, 0.6959], ["O", 0.7338, 0.6517, 0.9504], ["O", 0.9265, 0.1292, 0.8505], ["O", 0.4427, 0.9446, 0.6962], ["O", 0.1609, 0.5056, 0.3002], ["O", 0.2608, 0.7947, 0.6838], ["Hf", 0.0295, 0.5913, 0.1912], ["Hf", 0.8041, 0.4803, 0.944], ["O", 0.2064, 0.9827, 0.4986], ["O", 0.8855, 0.0009, 0.1845], ["O", 0.9543, 0.8434, 0.9425], ["O", 0.7065, 0.8778, 0.5351], ["Hf", 0.1114, 0.1263, 0.8617], ["O", 0.3259, 0.8604, 0.0249], ["Hf", 0.7392, 0.1482, 0.835], ["Hf", 0.8068, 0.3203, 0.5609], ["Sc", 0.9048, 0.1483, 0.0475], ["Hf", 0.5412, 0.6229, 0.8609], ["O", 0.4496, 0.5373, 0.4264], ["O", 0.8959, 0.1277, 0.5431], ["O", 0.857, 0.7931, 0.7396], ["O", 0.768, 0.0295, 0.9832], ["Hf", 0.2471, 0.3246, 0.0355], ["O", 0.1255, 0.6629, 0.8343], ["O", 0.2033, 0.4496, 0.7749], ["Sc", 0.4189, 0.1077, 0.0391], ["Sc", 0.8497, 0.755, 0.3604], ["O", 0.6969, 0.9914, 0.3267]]}, "structure_after_r2scan": {"lattice_angstrom": [[11.134, -0.085, -0.102], [-0.085, 10.841, 0.128], [-0.102, 0.128, 11.316]], "sites_fractional": [["Sc", 0.332, 0.8704, 0.8365], ["Sc", 0.8002, 0.3527, 0.2424], ["O", 0.5782, 0.158, 0.9347], ["Hf", 0.2956, 0.6025, 0.375], ["Hf", 0.6568, 0.6629, 0.1264], ["O", 0.718, 0.2305, 0.6846], ["Sc", 0.8748, 0.0917, 0.3506], ["Hf", 0.0135, 0.8722, 0.1068], ["O", 0.7019, 0.8351, 0.0823], ["O", 0.0522, 0.1283, 0.3556], ["Sc", 0.3095, 0.6772, 0.05], ["O", 0.1503, 0.9086, 0.2258], ["O", 0.5167, 0.9761, 0.1488], ["Hf", 0.6887, 0.0104, 0.1434], ["O", 0.4325, 0.9325, 0.3796], ["O", 0.0659, 0.0558, 0.0429], ["O", 0.255, 0.7611, 0.449], ["Sc", 0.145, 0.0916, 0.2079], ["O", 0.3145, 0.0796, 0.1717], ["O", 0.1996, 0.5372, 0.5497], ["Hf", 0.3527, 0.8894, 0.5404], ["Sc", 0.8524, 0.9657, 0.6145], ["O", 0.9038, 0.5209, 0.8104], ["O", 0.7222, 0.9803, 0.7562], ["O", 0.1436, 0.2946, 0.4773], ["O", 0.3606, 0.6846, 0.867], ["O", 0.3464, 0.7035, 0.2279], ["O", 0.5745, 0.8101, 0.8584], ["Hf", 0.6024, 0.311, 0.0298], ["O", 0.0329, 0.6996, 0.6118], ["Sc", 0.1294, 0.3691, 0.6311], ["O", 0.1629, 0.9445, 0.8385], ["Hf", 0.6013, 0.8518, 0.6871], ["O", 0.7891, 0.295, 0.9556], ["Hf", 0.2622, 0.6075, 0.7143], ["Sc", 0.5491, 0.5632, 0.57], ["Sc", 0.0756, 0.3271, 0.3165], ["Sc", 0.0891, 0.1195, 0.5367], ["O", 0.1214, 0.7121, 0.0949], ["Hf", 0.0869, 0.8325, 0.4948], ["O", 0.1849, 0.2802, 0.1905], ["O", 0.694, 0.2068, 0.1564], ["Sc", 0.8253, 0.6162, 0.6621], ["Sc", 0.0064, 0.5607, 0.4754], ["Hf", 0.5938, 0.8604, 0.3938], ["Sc", 0.0805, 0.4961, 0.9073], ["O", 0.9271, 0.9123, 0.4367], ["O", 0.6606, 0.7219, 0.3017], ["O", 0.8968, 0.7271, 0.1826], ["O", 0.5062, 0.767, 0.5392], ["O", 0.0332, 0.7066, 0.3635], ["O", 0.7747, 0.2606, 0.3915], ["O", 0.03, 0.942, 0.6394], ["O", 0.9349, 0.2495, 0.1995], ["O", 0.9563, 0.5029, 0.0522], ["O", 0.5027, 0.6318, 0.0466], ["Sc", 0.3428, 0.9003, 0.2104], ["Hf", 0.0386, 0.8113, 0.7795], ["O", 0.7073, 0.4728, 0.1275], ["O", 0.2346, 0.4995, 0.0211], ["Sc", 0.7686, 0.8488, 0.9116], ["O", 0.0883, 0.2981, 0.9504], ["O", 0.842, 0.6463, 0.4861], ["O", 0.6492, 0.6627, 0.7036], ["O", 0.9361, 0.466, 0.3178], ["O", 0.2822, 0.1632, 0.9311], ["O", 0.4382, 0.5524, 0.7093], ["O", 0.4335, 0.2895, 0.0725], ["O", 0.6145, 0.45, 0.9026], ["O", 0.7026, 0.4659, 0.5776], ["O", 0.9535, 0.4182, 0.5891], ["O", 0.1329, 0.1943, 0.6964], ["O", 0.7289, 0.6533, 0.9537], ["O", 0.9277, 0.1324, 0.8463], ["O", 0.4438, 0.9438, 0.6918], ["O", 0.1609, 0.5076, 0.2956], ["O", 0.2556, 0.7957, 0.6747], ["Hf", 0.0265, 0.5952, 0.1934], ["Hf", 0.8053, 0.4851, 0.9481], ["O", 0.2078, 0.9866, 0.5002], ["O", 0.8938, 0.9987, 0.1848], ["O", 0.9534, 0.8401, 0.9394], ["O", 0.7003, 0.8943, 0.5364], ["Hf", 0.1128, 0.1265, 0.861], ["O", 0.339, 0.8748, 0.0181], ["Hf", 0.7419, 0.1486, 0.8374], ["Hf", 0.801, 0.3154, 0.5576], ["Sc", 0.9132, 0.1585, 0.0443], ["Hf", 0.5393, 0.6212, 0.8611], ["O", 0.4433, 0.533, 0.4323], ["O", 0.8995, 0.1331, 0.5423], ["O", 0.8541, 0.7925, 0.736], ["O", 0.7784, 0.0317, 0.9858], ["Hf", 0.2534, 0.3181, 0.0385], ["O", 0.1289, 0.6644, 0.8368], ["O", 0.1939, 0.4478, 0.7773], ["Sc", 0.4175, 0.0879, 0.0326], ["Sc", 0.8502, 0.7665, 0.3534], ["O", 0.7113, 0.9807, 0.3212]]}, "run_times": ["r²SCAN and HSE06 on the channel in our DFT code, 2 runs (3 to 12 atoms): 24 to 45 s each on 16 vCPUs (AMD EPYC, Intel Xeon).", "melt, quench and vibrations of the glass with PET-MAD, 6 runs (99 atoms): 1,914 to 2,050 s each on 4 vCPUs (AMD EPYC).", "r²SCAN relaxation of the glass in our DFT code, 6 runs (99 atoms): 105 to 473 s each on 16 vCPUs (AMD EPYC, Intel Xeon).", "levels of the glass in our DFT code, once with HSE06 and twice with dielectric-dependent PBE0, 6 runs (99 atoms): 345 to 867 s each on 16 vCPUs (AMD EPYC, Intel Xeon).", "melt and quench of the film with PET-MAD, 16 runs (133 atoms): 2,034 to 2,488 s each on 4 vCPUs (AMD EPYC).", "relaxation of the sheet on the film with PET-MAD and D3, 16 runs (169 atoms): 428 to 717 s each on 4 vCPUs (AMD EPYC).", "r²SCAN+rVV10 relaxation of the stack in our DFT code, 16 runs (169 atoms): 106 to 193 s each on 16 vCPUs (AMD EPYC)."]}